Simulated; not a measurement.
{"formula": "AgIn5S8", "space_group": "F-43m", "property": "point defect", "of": {"defect": "Mg on In's site", "site": ["In", "4c", 0.25, 0.25, 0.25]}, "method": {"name": "HSE06 supercell at one k-point, with the atoms held where r²SCAN left them after a search in PBEsol, and corrected for its size", "program": "VASP 6.6.1, with our DFT code for the band gap and the permittivities, and pydefect 0.10.1 for the correction"}, "notes": ["This Mg has no valence electron left to give once the defect's charge is −1, so at +1 the further holes are on the host's atoms. Only the nearest neighbours are listed, so longer bonds may be left out.", "The remaining notes are on the crystal's structure and ground state.", "r²SCAN puts Cu's and Ag's filled d levels too high, so such a compound's gap is typically 0.6 to 1.1 eV too narrow, and can close."], "caution": "Some of these results are doubtful; see the notes after them.", "structure": {"cell": {"a": 10.882}, "sites": [["Ag", "4a", 0, 0, 0], ["In", "4c", 0.25, 0.25, 0.25], ["In", "16e", 0.6309, 0.6309, 0.6309], ["S", "16e", 0.3839, 0.3839, 0.3839], ["S", "16e", 0.8676, 0.8676, 0.8676]], "relaxed_in": "r²SCAN", "starting_structure": "a calculated one from the Materials Project"}, "values": {"host_band_gap_eV": 0.95, "stable_charges": null, "transition_levels": [{"charges": "+1/-1", "above_valence_band_eV": null, "below_conduction_band_eV": null}]}, "ground_state": {"method": "r²SCAN", "program": "our DFT code", "energy_above_hull_meV_per_atom": 0, "magnetic_order": "none"}, "notes_on_the_results": {"notes": ["Charges from +3 to −1 were calculated, in a supercell of 56 atoms whose images lie 10.9 Å apart. There, at one mean-value k-point, away from Γ, VASP relaxed 16 defect structures with PBEsol, and then, with r²SCAN, the best at each charge that the defect held. A relaxation stops, often at its first step in the second functional, once it is predicted to gain under 4 meV more in the first or 8 meV in the second, and that gain is counted. One that runs out of steps may have up to 50 meV left. The size correction (after Kumagai and Oba) uses a static permittivity of 12.8, from our DFT code's perturbation theory with r²SCAN. That functional gives this crystal a direct gap of only 0.51 eV, so the permittivity is a rough one, from a coarse k-mesh that avoids the points of high symmetry. Of two sites it is on the one that is lowest at a charge of −1, by 0.39 eV in PBEsol. Its other charges were started only there, and on another site its levels may differ.", "VASP then ran HSE06 on three of the defect's structures and on the perfect cell, with the atoms held. Those are the states that were stable in r²SCAN or might become so, and the hybrid hasn't tested any other charge. The valence-band top is the perfect cell's highest level, moved by r²SCAN's step from its k-point to the true top, and the gap of 0.9 eV is HSE06's by our DFT code.", "As the Fermi level rises through the gap, the defect's charge seems to go from +1 to −1. (+1/−1) isn't settled: at a charge of 0, the search for a trapped hole found only one that has at most a quarter of its orbital on any one atom, and whose depth this method can't give. Such a carrier can still be a small polaron that one atom shares with its neighbours. By r²SCAN or r²SCAN+rVV10, with the self-interaction taken out, most that we examined had over two thirds of their orbital on seven atoms. Whatever that state's energy, the charges +1 and −1 cross 0.30 eV above the valence-band top and 0.65 eV below the conduction-band bottom, so the acceptor level is at least that deep. The charge of +1 may not be stable at all, since the state at a charge of 0 may lie lower.", "Counting from the valence-band top, the study from r²SCAN's energies, in the same gap, has (+1/−1) unsettled at 0.18 eV.", "At a charge of −1, it has 4 S at 2.51 Å, where In had 4 S at 2.52 Å. At a charge of +1, it has 4 S at 2.46 to 2.55 Å, where In had 4 S at 2.52 Å, and lies 0.3 Å off the site, and 2 S atoms have moved 0.8 to 1.0 Å off their sites, and two S have formed a bond of 2.13 Å.", "The remaining notes are on the crystal's structure and ground state.", "Learned potentials relaxed some other structures of this formula and put them higher, and DFT didn't calculate them, so one may still be lower."], "on_the_method": {"known_error": "Only two deep acceptors' levels were checked, which were 0.06 and 0.13 eV deeper than measured."}}, "run_times": {"this_property": ["Our DFT code, r²SCAN single point (14 atoms, 3×3×3 k-mesh): 5 s on 4 vCPUs (AMD EPYC 9R45).", "Our DFT code, HSE06 single point with band energies (14 atoms, 4×4×4 k-mesh, bands at 1 k-point): 77 s on 16 vCPUs (Intel Xeon).", "Our DFT code, HSE06 single point (14 atoms, 4×4×4 k-mesh): 43 s on 16 vCPUs (Intel Xeon).", "Our DFT code, r²SCAN single point with band energies (14 atoms, 4×4×4 k-mesh, bands at 4 k-points): 20 s on 4 vCPUs (Intel Xeon).", "Our DFT code, r²SCAN DFPT permittivity and Born charges with their ground state (14 atoms, 3×3×3 k-mesh): 5.4 min on 4 vCPUs (Intel Xeon).", "Our DFT code, r²SCAN DFPT Γ-point phonons with their ground state (14 atoms, 3×3×3 k-mesh): 10 min on 16 vCPUs (Intel Xeon).", "pydefect, finite-size charge corrections, 23 runs: 2 to 3 s each on 4 vCPUs (Intel Xeon), summing to 48 s.", "Its runs, timed or not, include those on the perfect crystal, and the semilocal search for the defect's structures."]}}